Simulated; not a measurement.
{"formula": "C2H3O7PU", "space_group": "P2_1/c", "property": "band gap", "method": {"name": "HSE06, without phonons or spin–orbit coupling, but for the values that name the coupling", "program": "dft", "known_error": ""}, "notes": ["The change that spin–orbit coupling makes to the gap is from HSE06 made self-consistent with it.", "HSE06's band edges weren't searched for again with the coupling, so its gap with that may really be narrower.", "Coordinates of k are in the reciprocal axes of the conventional cell."], "caution": "The crystal's structure or ground state is in some doubt; see the notes after the results.", "values": {"band_gap_eV": 4.27, "gap_type": "indirect, but nearly direct", "valence_top_at": "zone-boundary point k = (0.5, 0.5, −0.5)", "conduction_bottom_at": "Γ", "least_direct_gap_eV": 4.29, "least_direct_gap_at": "Γ", "band_gap_with_spin_orbit_eV": 4.12, "least_direct_gap_with_spin_orbit_eV": 4.13}, "structure": {"cell": {"a": 6.679, "b": 7.118, "c": 13.97, "beta": 103.78}, "sites": [["U", "4e", 0.1452, 0.1681, 0.2375], ["H", "4e", 0.1077, 0.6228, 0.0441], ["H", "4e", 0.3433, 0.4967, 0.0683], ["H", "4e", 0.5007, 0.6293, 0.4422], ["C", "4e", 0.2717, 0.6294, 0.0812], ["C", "4e", 0.3658, 0.7084, 0.539], ["P", "4e", 0.2924, 0.6674, 0.2105], ["O", "4e", 0.0535, 0.2036, 0.1092], ["O", "4e", 0.1552, 0.6651, 0.7247], ["O", "4e", 0.1877, 0.5017, 0.2508], ["O", "4e", 0.2258, 0.1392, 0.3668], ["O", "4e", 0.379, 0.5533, 0.5787], ["O", "4e", 0.4301, 0.7547, 0.9599], ["O", "4e", 0.4846, 0.1957, 0.2362]], "relaxed_in": "r²SCAN+rVV10", "starting_structure": "a measured one from the Crystallography Open Database"}, "ground_state": {"method": "r²SCAN+rVV10", "program": "dft", "energy_above_hull_meV_per_atom": 128, "band_gap_eV": 2.44, "band_gap_with_spin_orbit_eV": 2.26, "magnetic_order": "none"}, "notes_on_the_results": {"notes": ["A uranyl group also absorbs light from about 2.5 eV (Skrodzki et al., 2018, Sci. Rep. 8, 11629), by an excitation within the group, which a band gap leaves out.", "The remaining notes are on the crystal's structure and ground state.", "The ground state's band edges weren't searched for again with spin–orbit coupling, so its gap with that may be too wide."]}, "run_times": {"this_property": ["HSE06 single point with band energies (56 atoms, 16 k-points, bands at 4 k-points): 4.8 min on 32 vCPUs (AMD EPYC).", "HSE06 single point with band energies (56 atoms, 9 k-points, bands at 1 k-point): 3.2 min on 16 vCPUs (AMD EPYC).", "HSE06+SOC single point with band energies (56 atoms, 9 k-points, bands at 1 k-point): 70 min on 8 vCPUs (AMD EPYC).", "Together these used 13 vCPU-hours."]}}